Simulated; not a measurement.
{"formula": "ScCuAl2", "space_group": "Cmcm", "property": "plasma frequency and Fermi velocity", "method": {"name": "r²SCAN", "program": "The DFT code and BoltzTraP2 26.3.1", "known_error": "In our tests on 28 metals, its plasma frequencies missed the measured ones by 13% in the median and were mostly too high, most of all in the magnets Fe and FeSn, at 1.7 and 2.6 times the measured."}, "notes": ["BoltzTraP2 interpolated the bands from 684 irreducible k-points. The sums over the Fermi surface are at 300 K, without spin–orbit coupling. The plasma frequency is Drude's, unscreened. All electrons are taken to have one mean free path λ, which isn't calculated. Correlations that make electrons heavier are left out."], "values": {"plasma_frequency_eV": 3.29, "rms_fermi_velocity_1e5_m_per_s": 3.83, "resistivity_times_mean_free_path_1e-16_ohm_m2": 20.1, "lowest_plasma_frequency_eV": 2.82, "highest_plasma_frequency_eV": 3.72, "resistivity_times_mean_free_path_along_best_axis_1e-16_ohm_m2": 15.4, "resistivity_times_mean_free_path_along_worst_axis_1e-16_ohm_m2": 25.9}, "structure": {"cell": {"a": 4.072, "b": 9.644, "c": 6.627}, "sites": [["Sc", "4c", 0, 0.0714, 0.25], ["Cu", "4c", 0, 0.7895, 0.25], ["Al", "8f", 0, 0.3617, 0.0513]], "relaxed_in": "r²SCAN", "starting_structure": "a calculated one from the Alexandria database"}, "ground_state": {"method": "r²SCAN", "program": "dft", "energy_above_hull_meV_per_atom": 0, "magnetic_order": "none"}, "notes_on_the_results": {"notes": ["The plasma frequency is 3.72 eV along b, 3.28 along a and 2.82 along c, with a root mean square of 3.29. On their own k-mesh, these sums have 0.46 states per eV and atom at the Fermi level.", "The resistivity times λ is 15.4 × 10⁻¹⁶ Ω m² along b, 21.7 along a and 25.9 along c, with a harmonic mean of 20.1."]}, "run_times": {"this_property": ["r²SCAN single point with band energies (8 atoms, 320 k-points, bands at 108 k-points): 14 s on 4 vCPUs (AMD EPYC).", "r²SCAN single point with band energies, 4 runs (8 atoms, 320 k-points): from 9 s (bands at 283 k-points) to 13 s (bands at 320 k-points) on 16 vCPUs (AMD EPYC), summing to 44 s.", "BoltzTraP2, band interpolation and Boltzmann transport, 3 runs (8 atoms, 6 bands): from 7 s (108 irreducible k-points) to 9 s (283 irreducible k-points) on 4 vCPUs (Intel Xeon), summing to 24 s.", "Together these used 14 vCPU-minutes."]}}